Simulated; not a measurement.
{"material": "amorphous La₅₄Al₄₆ oxide", "nominal_atomic_percent": {"Al": 18.4, "La": 21.6, "O": 60.0}, "how_its_cells_were_made": "The learned potential PET-MAD-S 1.6 cooled 6 melts of about 100 atoms (starting temperature 3500 to 3700 K) at 77 to 82 K/ps, with its pressure corrected to DFT's, to 45% of their starting temperature, and then to 300 K in a few ps. VASP, in r²SCAN+rVV10 without spin, then relaxed each glass's atoms and volume at 0 K. Springs kept the hot anions from pairing. So fast a quench leaves more disorder than a real glass has, and the composition may really crystallise or unmix.", "cell": "Number 3 of 6. One cell's values scatter about the glass's.", "atoms_in_the_cell": {"Al": 18, "La": 22, "O": 60}, "structure": {"method": "A learned potential's quench, last relaxed in r²SCAN+rVV10 by our DFT code.", "cubic_cell_side_angstrom": 11.449, "positions_angstrom": {"Al": [[0.32, 1.32, 10.13], [1.91, 7.57, 0.34], [9.21, 7.37, 5.47], [6.96, 5.67, 3.97], [2.12, 4.6, 7.92], [4.08, 10.54, 6.65], [0.05, 3.46, 6.09], [11.37, 8.83, 2.07], [2.59, 8.31, 3.31], [8.66, 1.45, 10.86], [8.65, 7.55, 2.46], [2.53, 3.19, 10.44], [11.24, 7.63, 9.9], [4.36, 10.88, 3.94], [10.22, 10.19, 11.36], [0.29, 0.55, 7.26], [10.14, 5.8, 7.32], [6.92, 5.56, 7.13]], "La": [[7.87, 11.14, 2.03], [7.28, 4.42, 0.98], [2.43, 10.16, 9.55], [10.87, 10.95, 4.49], [8.65, 2.38, 7.9], [0.53, 5.65, 3.43], [1.55, 11.39, 1.45], [4.26, 6.31, 9.58], [9.88, 9.66, 8.0], [4.77, 1.2, 0.8], [1.46, 8.12, 6.62], [6.42, 10.59, 9.7], [2.39, 2.08, 4.45], [5.12, 2.4, 8.0], [5.67, 8.26, 1.26], [3.79, 5.28, 5.5], [11.02, 4.46, 10.86], [6.3, 2.45, 4.32], [9.96, 2.68, 2.89], [7.91, 6.88, 10.08], [3.93, 4.97, 1.71], [7.3, 10.67, 5.69]], "O": [[7.0, 3.92, 7.68], [7.67, 9.89, 7.95], [5.97, 0.24, 3.57], [8.39, 2.05, 1.05], [4.41, 2.96, 5.45], [5.38, 3.14, 2.0], [8.33, 6.81, 4.07], [10.33, 6.5, 8.89], [0.61, 8.75, 8.86], [9.99, 0.44, 7.58], [6.23, 6.51, 8.39], [5.66, 6.14, 2.9], [2.49, 7.21, 4.67], [0.11, 11.17, 10.82], [10.95, 3.93, 4.53], [6.33, 8.47, 10.55], [6.07, 10.76, 0.66], [6.19, 5.48, 5.53], [10.16, 2.09, 10.1], [10.38, 4.08, 7.29], [8.51, 6.37, 6.82], [7.98, 6.74, 1.09], [3.88, 4.39, 7.92], [4.07, 2.38, 10.21], [2.56, 4.38, 3.58], [7.0, 1.41, 6.41], [2.84, 4.76, 11.18], [8.77, 11.13, 11.02], [7.62, 8.96, 2.56], [0.38, 1.16, 3.15], [8.74, 4.7, 10.62], [3.2, 11.18, 11.4], [7.31, 1.58, 9.72], [9.32, 9.11, 5.61], [5.59, 5.78, 11.44], [7.76, 4.16, 3.42], [10.42, 7.5, 2.58], [2.16, 6.34, 7.86], [0.43, 10.39, 6.54], [3.2, 9.28, 7.48], [1.35, 3.69, 9.18], [10.29, 10.19, 1.73], [5.21, 9.94, 5.43], [10.97, 4.39, 1.73], [3.26, 0.03, 5.35], [9.9, 8.67, 10.49], [1.32, 2.17, 11.32], [8.91, 0.64, 4.03], [1.04, 9.3, 3.37], [0.93, 9.01, 0.66], [3.9, 9.4, 2.98], [0.63, 6.63, 11.03], [3.4, 0.72, 2.77], [10.83, 6.71, 5.91], [0.34, 1.72, 5.98], [3.26, 8.06, 10.82], [1.2, 0.8, 8.69], [4.71, 11.42, 8.07], [2.37, 7.09, 1.99], [1.66, 4.1, 6.29]]}}, "density": {"method": "The volume that VASP's r²SCAN+rVV10 gave after the learned potential's quench.", "known_error": "It was 4% from the measured density (root mean square) in 45 oxide glasses and dense films.", "g_per_cm3": 4.98}, "thermal_conductivity": {"method": "Calculated by the harmonic theory of Allen and Feldman, in r²SCAN+rVV10 without spin, by our plane-wave PAW DFT code. That relaxed the cell's atoms again at its volume, to 0.003 eV/Å, and found its force constants by perturbation theory, at 500 eV and Γ. They were interpolated to 4×4×4 wavevectors, with the long-ranged forces of the Born charges. A mode's diffusivity sums its couplings to the others by the heat flux, and we gave that sum's delta function a Gaussian's standard deviation of 1 meV, which is four spacings of the lower half of the modes. The modes have Bose–Einstein statistics, and the structure is frozen at every temperature. Anharmonicity, the long free paths of sound waves, any electrons' heat and a film's interfaces are left out.", "known_error": "It usually reads low, and it failed its check on films. For about 55 bulk oxide glasses at room temperature, it gave a median 0.8 of the measured value, and 0.65 to 1.1 for eight in ten. About a quarter of those were measured as diffusivities, which we multiplied by our own heat capacities. For 19 oxide and nitride films the median was 0.8 too, but that range was 0.5 to 1.6, and it predicted the changes between one laboratory's films no better than assuming none. In–Zn and In–Ga–Zn oxides read 0.45 to 0.75, and no oxide of Hf or Zr could be checked. Other temperatures are nearly unchecked, and the cold values can be much lower still, as Si₃N₄'s was at 100 K.", "at_300_k_w_per_m_k": 0.71, "along_x_y_and_z_at_300_k_w_per_m_k": [0.684, 0.718, 0.727], "by_temperature_w_per_m_k": {"100 K": 0.374, "150 K": 0.508, "200 K": 0.601, "250 K": 0.665, "300 K": 0.71, "400 K": 0.766, "500 K": 0.797, "600 K": 0.816}}, "dielectric_response": {"method": "Perturbation theory in r²SCAN+rVV10 by our DFT code, on a shifted 2×2×2 mesh, with the ions' part from the harmonic modes at Γ. One soft mode can dominate that part in a cell.", "known_error": "These weren't themselves checked against measurements. In 356 oxide cells both constants were a median 2% above those of a method in VASP, whose static constant erred by about 25% against measured oxides. That one was 1.6 to 1.8 times too high for five of nine films with much La or Zr, and only 0.4 to 0.6 of the four highest measured constants, those of Nb₂O₅, SrTa₂O₆, LaLuO₃ and a bismuth borate.", "electronic_dielectric_constant": 3.55, "static_dielectric_constant": 17.4, "mean_born_charges_e": {"Al": 2.66, "La": 3.95, "O": -2.24}}, "run_times": ["r²SCAN+rVV10 relaxation, perturbation theory with a field and Allen–Feldman sums in our DFT code (100 atoms): 608 s on 16 vCPUs (AMD EPYC)."]}